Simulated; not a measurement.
{"formula": "BaZnTi2O6", "space_group": "C2/c", "property": "refractive index and optical absorption", "method": {"name": "r²SCAN by independent particles, moved to HSE06's gap, without excitons, local fields, phonons or spin–orbit coupling", "program": "dft", "known_error": "In our tests on 54 crystals with direct gaps over 1.2 eV, it missed the refractive index measured below the gap by 3% on average, while Abbe numbers were about a quarter too high, and absorption near the edge was often only half the measured."}, "notes": ["The onsets share the error of HSE06's gap. In our tests on 35 oxides of early transition metals to which it gave over 4 eV, HSE06's gap was always wider than the measured one, mostly an edge of absorption, by 1.0 eV on average.", "Coordinates of k are in the reciprocal axes of the conventional cell.", "The remaining notes are on the crystal's structure and ground state.", "In a wide-gap oxide of Ti, V, Nb, Ta, Mo or W, the gap in r²SCAN is typically 0 to 15% below the measured edge of absorption, by our tests."], "values": {"refractive_index_at_long_wavelengths": 1.91, "electronic_permittivity": 3.64, "refractive_index_at_589_nm": 1.95, "refractive_index_at_589_nm_by_polarisation": {"at 26° from c": 1.89, "along b": 1.98, "at 51° from a": 1.98}, "birefringence_at_long_wavelengths": 0.082, "birefringence_at_589_nm": 0.09, "abbe_number": 31, "onset_of_direct_absorption_at_1_per_μm_eV": 5.02, "onset_above_band_gap_eV": 0.14, "onset_of_direct_absorption_at_10_per_μm_eV": 5.41, "direct_absorption_at_589_nm_per_μm": 0, "efficiency_of_an_ideal_solar_cell_0.5_μm_thick_by_direct_absorption_percent": 0.0}, "structure": {"cell": {"a": 9.165, "b": 11.567, "c": 6.374, "beta": 114.13}, "sites": [["Ba", "4e", 0, 0.1096, 0.25], ["Zn", "4e", 0, 0.7934, 0.25], ["Ti", "8f", 0.1414, 0.4229, 0.1614], ["O", "8f", 0.0849, 0.2821, 0.0435], ["O", "8f", 0.12, 0.4609, 0.4462], ["O", "8f", 0.1427, 0.0881, 0.7056]], "relaxed_in": "r²SCAN", "starting_structure": "a calculated one from the Alexandria database"}, "ground_state": {"method": "r²SCAN", "program": "dft", "energy_above_hull_meV_per_atom": 78, "magnetic_order": "none"}, "notes_on_the_results": {"notes": ["Every transition is moved up by 1.25 eV, which makes the least direct gap 4.90 eV, as in HSE06. The band gap in HSE06 is 4.88 eV, and without phonons nothing is absorbed between the two.", "The transition across r²SCAN's least direct gap, at the zone-boundary point k = (0, 1, 0), is weak: its Kane energy 2|p|²/m is 0.11 eV, as a mean over polarisations. The first transition at that point whose mean Kane energy is 1 eV or more lies 0.75 eV higher.", "Some polarisation reaches 1 per μm at 4.91 eV, and at 5.16 eV all of them do, a spread of 0.26 eV. The first polarisation lies at 22° from c and the last nearly perpendicular to the bc plane, 77° apart.", "Up to 12 eV, the mean ε₂, smoothed, has peaks of 4.5 at 6.8 eV and 4.4 at 9.3 eV."]}, "run_times": {"this_property": ["HSE06 single point with band energies (20 atoms, 3×3×3 k-mesh, bands at 7 k-points): 37 s on 16 vCPUs (AMD EPYC).", "r²SCAN single point with independent-particle optics, 2 runs (20 atoms, 60 k-points): 34 s (1 k-point for the optics, 67 empty bands) and 12 min (95 empty bands) on 4 vCPUs (AMD EPYC).", "Together these used 58 vCPU-minutes."]}}